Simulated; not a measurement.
{"formula": "Ba2PdAg3Sb4", "space_group": "P-4m2", "property": "Mössbauer parameters", "of": {"nucleus": "121Sb"}, "method": {"name": "r²SCAN+rVV10", "program": "dft", "known_error": "In our tests its isomer shifts missed 16 measured ones by 0.5 mm/s on average, and its quadrupole couplings missed 83 measured ones of various elements, three of them Sb's, by 10% in the median."}, "notes": ["The parameters are for atoms at rest. Velocities are for the γ ray of 37.13 keV. The coupling is eQVzz, for the ground level's tabulated quadrupole moment Q of −543 mb (Stone, IAEA, INDC(NDS)-0833, 2021). A site's number counts its element's sites in the structure's order.", "The isomer shift is against InSb, from the density at the nucleus by a straight line that is fitted to the measured shifts of 16 sites. In our tests that line put InSb itself at +0.47 mm/s, and not at zero. How well it ranks similar crystals hasn't been tested.", "Spin–orbit coupling is left out, which can move the gradients at and beside Sb. In our tests it moved some heavy elements' by next to nothing, and Bi's in Bi₂Se₃ by over half.", "Where the asymmetry is near 1, the signs and Vzz's axis say little."], "values": {"sites": {"Sb1": {"isomer_shift_mm_per_s": -1.73, "quadrupole_coupling_mm_per_s": 12.68, "Vzz_1e21_V_per_m2": -28.9, "asymmetry": 0, "Vzz_axis": "along c"}, "Sb2": {"isomer_shift_mm_per_s": -1.77, "quadrupole_coupling_mm_per_s": 12.12, "Vzz_1e21_V_per_m2": -27.6, "asymmetry": 0, "Vzz_axis": "along c"}, "Sb3": {"isomer_shift_mm_per_s": 1.09, "quadrupole_coupling_mm_per_s": 1.42, "Vzz_1e21_V_per_m2": -3.24, "asymmetry": 0.96, "Vzz_axis": "at right angles to c"}}, "mean_isomer_shift_mm_per_s": -0.33}, "structure": {"cell": {"a": 4.827, "c": 11.224}, "sites": [["Ba", "2g", 0, 0.5, 0.2398], ["Pd", "1a", 0, 0, 0], ["Ag", "1b", 0.5, 0.5, 0], ["Ag", "2g", 0, 0.5, 0.6354], ["Sb", "1c", 0.5, 0.5, 0.5], ["Sb", "1d", 0, 0, 0.5], ["Sb", "2g", 0, 0.5, 0.8788]], "relaxed_in": "r²SCAN+rVV10", "starting_structure": "a calculated one from the Alexandria database"}, "ground_state": {"method": "r²SCAN+rVV10", "program": "dft", "energy_above_hull_meV_per_atom": 60, "magnetic_order": "none"}, "notes_on_the_results": {"notes": ["By Löwdin's projections, Sb1's valence shell holds 1.74 s and 3.59 p electrons, of which the p orbital along the axis of Vzz holds 1.40 electrons, and the two across it 1.10 each on average; Sb2's valence shell holds 1.75 s and 3.57 p electrons, of which the p orbital along the axis of Vzz holds 1.38 electrons, and the two across it 1.10 each on average; Sb3's valence shell holds 1.59 s and 3.80 p electrons, of which the p orbital along the axis of Vzz holds 1.30 electrons, and the two across it 1.25 each on average. These counts move charge from anions to cations, so they compare only between sites with like neighbours, and to about 0.03 electron. In our tests such counts followed large changes of a gradient, but not always those of about 10%. In a few test crystals an s electron was worth about −19 mm/s of shift, and a p electron +1."]}, "run_times": {"this_property": ["r²SCAN+rVV10 single point with electric field gradients, 2 runs (10 atoms): 25 s (726 k-points) and 31 s (1,440 k-points) on 16 vCPUs (AMD EPYC).", "r²SCAN+rVV10 single point (10 atoms, 384 k-points): 83 s on 4 vCPUs (AMD EPYC).", "Together these used 20 vCPU-minutes."]}}